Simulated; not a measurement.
{"film": "amorphous In–Ga–Zn oxide (In:Ga:Zn = 5:1:6)", "defect": "an oxygen vacancy", "method": "Plane-wave PAW DFT in VASP 6.6.1, with the potentials In_d, Ga_d_GW, Zn, O and H, at 450 eV, in a periodic amorphous cell of about 72 metal atoms, made self-consistent at the one k-point (¼, ¼, ¼). Each run begins with a rough one in PBEsol, which in a charged cell gives a BRMIX warning, as it starts from neutral atoms. Every run is a single point at a structure that r²SCAN relaxed in our DFT code, in a cell that a learned potential had quenched. A defect's structure is a minimum from a search about one site. It needn't be the lowest there, nor its charge the stable one. The cell has one defect for about 100 O, and a uniform background cancels any charge. Its O are matched to the perfect film's by the least movement, which also names any vacant site, and a distance from the defect is from the nearest of that site and its H. The O K edge is the absorption of X-rays by one O's 1s electron, in the dipole approximation, as the mean of three polarisations. The cell is made self-consistent, without spin, with a whole 1s electron or half of one taken from that O and from the cell, in the meta-GGA r²SCAN or LAK. With that density held, the empty levels are found at four special k-points. A line's energy is its level, plus the cost in total energy of the whole hole in the same functional, plus one constant for each method, which puts crystalline ZnO's highest peak at 537.6 eV, the median of seven published spectra, which span 1.1 eV. Lines are Gaussians, 1 eV wide at half height, and there are no vibrations or excitations of a second electron. Everything is for 528 to 548 eV. The edge is where the cross-section first reaches 0.25 Mb, the mean energy is weighted by it, and a peak is a maximum that stands out by 3% of the highest. An initial-state shift is the depth of r²SCAN's 1s level with no hole, less the mean in the perfect cell. For that, the levels of the half of the atoms that lie furthest from the defect are aligned with the perfect cell's. The O is the hydroxyl's, or at a vacancy the one within 4 Å whose level the vacancy changes most, up or down. It's compared with the O at the same site of the perfect film. A film's spectrum would be the mean over all its O. The initial-state shifts aren't corrected for the charged defect's periodic images or background. In, Ga and Zn count as bonded to O within 2.65, 2.35 and 2.5 Å, and to H within 2.45, 2.2 and 2.25, and H to O within 1.3.", "film's_making": "The film is modelled by 7 cubic, periodic and stoichiometric cells of 162 atoms, with no surface and no hydrogen of their own. A learned potential cooled each from a melt, at 10 K/ps from 1,900 to 700 K, at no pressure. 1 more of this film's cells was dropped for beginning to crystallise. r²SCAN relaxed the cells to zero pressure, though a cube keeps a shear stress of about 1 GPa, and aged them: it put a vacancy (neutral, and +2) or a proton at each O, or a hydride beside each metal atom, relaxed, undid that and relaxed again, and kept any form that was over 0.04 eV lower with no O–O or metal–metal bond. A wider search can still find lower ones. A sputtered or ALD film isn't made so, and its structure may differ.", "known_errors": "At three sites in r²SCAN with a whole hole, a 3×3×3 mesh in place of the four k-points changed the cross-section by 1% on average, and moved the edge and peaks by at most 0.1 eV, though a faint peak can come or go. No larger cell was tried, and no second code has repeated a spectrum.", "lab_check": "Six measured peaks of crystalline β-Ga₂O₃, In₂O₃ and Mg(OH)₂ were compared with our nearest ones. On the scale that we had fixed beforehand, from the highest peaks of ZnO and MgO, r²SCAN's with a whole hole were 1.0 eV off on average, or 30% of the peaks' spacing, which misses our bar of 15%. That matched different peaks of MgO, so after seeing the spectra we set the scale here on ZnO alone. On it the miss is 0.5 eV (15%) with a whole hole in either functional, which is no fresh test. Half a hole does as well on the oxides, but gives no separate first peak in the hydroxide. The heights weren't checked, and we found no measured spectrum of a film like these or of a defect.", "series": "O K edges: oxygen vacancies in amorphous In–Ga–Zn oxide (In:Ga:Zn = 5:1:6)", "cell": {"name": "cell 1, site 137", "atoms_with_no_defect": "In30 Ga6 Zn36 O90", "side_Å": 12.66, "film's_density_g/cm³": 6.14}, "charge": "+2", "metals_about_the_vacant_site_in_the_perfect_film": "InZn3", "atoms_within_4_Å_of_the_defect_or_described_below,_by_their_numbers_in_this_cell,_xyz_in_Å": "the vacant site: 0.00 0.00 0.00; Zn 70: 1.34 1.21 0.94; In 18: -0.51 0.89 -2.02; O 117: -2.08 0.71 -0.58; Zn 67: -1.83 0.27 1.47; O 127: 1.88 -0.48 1.63; Zn 71: 1.70 -1.87 0.25; O 97: -0.32 1.03 2.40; O 96: -0.57 -1.22 -2.29; O 140: 0.21 -3.17 0.17; O 78: 2.78 1.51 -0.47; O 121: 2.49 -1.51 -1.46; O 75: 0.37 2.76 -1.69; O 89: -2.76 -1.39 1.33; O 131: 1.09 3.05 1.32; O 145: 1.29 0.63 -3.20; In 9: -3.31 -1.05 -0.84; Zn 58: 1.35 -1.35 -3.10; In 28: -1.62 -3.15 1.19; O 112: -2.91 1.94 1.69; In 5: -0.82 -3.35 -1.84; In 19: -1.12 3.04 2.22; Zn 60: -2.98 2.66 -0.26", "O": "atom 117", "is": "the most changed O within 4 Å", "neighbours_(and_how_many_O_each_metal_has)": "Zn at 2.12 Å (4 O), In at 2.13 Å (5 O), In at 2.16 Å (5 O), Zn at 2.17 Å (5 O)", "from_the_defect_Å": 2.27, "in_the_perfect_film": "Zn at 1.98 Å (5 O), In at 2.08 Å (5 O), In at 2.18 Å (6 O), Zn at 2.38 Å (5 O)", "moved_from_there_Å": 0.49, "initial-state_shift_in_r²SCAN_eV": 0.49, "of_which_the_change_from_the_perfect_film_eV": 0.85, "absorption_in_the_perfect_film": {"cross-section_in_Mb_at_every_0.5_eV_from_528_eV": {"r²SCAN, whole hole": "0.00 0.00 0.00 0.00 0.02 0.07 0.16 0.29 0.46 0.66 0.87 1.01 0.95 0.79 0.68 0.67 0.71 0.71 0.70 0.69 0.64 0.61 0.58 0.57 0.55 0.48 0.40 0.35 0.34 0.38 0.42 0.43 0.40 0.34 0.30 0.28 0.32 0.35 0.36 0.39 0.41", "r²SCAN, half a hole": "0.00 0.00 0.00 0.02 0.05 0.10 0.18 0.29 0.48 0.70 0.91 1.02 0.96 0.87 0.82 0.84 0.86 0.86 0.86 0.82 0.79 0.78 0.77 0.76 0.70 0.58 0.47 0.42 0.44 0.48 0.52 0.51 0.45 0.37 0.33 0.36 0.39 0.39 0.41 0.43 0.45", "LAK, whole hole": "0.00 0.00 0.00 0.00 0.02 0.08 0.18 0.30 0.47 0.67 0.89 1.03 0.92 0.74 0.64 0.64 0.69 0.68 0.66 0.65 0.60 0.58 0.56 0.54 0.53 0.47 0.39 0.34 0.33 0.36 0.40 0.42 0.39 0.34 0.29 0.28 0.32 0.35 0.36 0.38 0.40"}, "peaks_in_eV_(and_Mb)": {"r²SCAN, whole hole": "533.6 (1.02), 536.1 (0.72), 543.3 (0.43)", "r²SCAN, half a hole": "533.5 (1.02), 535.9 (0.86), 543.2 (0.52)", "LAK, whole hole": "533.5 (1.03), 536.1 (0.70), 543.4 (0.42)"}, "edge_eV": {"r²SCAN, whole hole": 531.34, "r²SCAN, half a hole": 531.36, "LAK, whole hole": 531.29}, "mean_energy_eV": {"r²SCAN, whole hole": 538.26, "r²SCAN, half a hole": 538.38, "LAK, whole hole": 538.22}}, "absorption_with_the_defect": {"cross-section_in_Mb_at_every_0.5_eV_from_528_eV": {"r²SCAN, whole hole": "0.00 0.00 0.00 0.00 0.01 0.05 0.16 0.39 0.73 0.89 0.86 0.87 0.85 0.77 0.65 0.60 0.61 0.68 0.78 0.76 0.61 0.55 0.59 0.62 0.55 0.49 0.45 0.40 0.36 0.33 0.36 0.40 0.38 0.35 0.32 0.32 0.34 0.38 0.37 0.33 0.32", "r²SCAN, half a hole": "0.00 0.00 0.00 0.01 0.03 0.11 0.26 0.46 0.71 0.91 0.99 0.96 0.91 0.86 0.79 0.74 0.76 0.85 0.91 0.83 0.72 0.72 0.78 0.77 0.70 0.63 0.57 0.48 0.41 0.44 0.48 0.48 0.44 0.39 0.37 0.37 0.42 0.43 0.38 0.36 0.38", "LAK, whole hole": "0.00 0.00 0.00 0.00 0.02 0.07 0.19 0.46 0.77 0.85 0.81 0.86 0.85 0.74 0.61 0.56 0.58 0.67 0.77 0.73 0.57 0.52 0.57 0.59 0.52 0.46 0.43 0.39 0.35 0.32 0.34 0.39 0.38 0.35 0.32 0.32 0.34 0.38 0.37 0.32 0.31"}, "peaks_in_eV_(and_Mb)": {"r²SCAN, whole hole": "532.5 (0.89), 537.2 (0.79), 539.4 (0.62), 543.5 (0.40), 546.7 (0.38)", "r²SCAN, half a hole": "533.0 (0.99), 537.0 (0.91), 539.2 (0.79), 543.2 (0.48), 546.3 (0.43)", "LAK, whole hole": "532.3 (0.85), 533.7 (0.87), 537.1 (0.78), 539.3 (0.59), 543.7 (0.39), 546.7 (0.38)"}, "edge_eV": {"r²SCAN, whole hole": 531.24, "r²SCAN, half a hole": 530.98, "LAK, whole hole": 531.14}, "mean_energy_eV": {"r²SCAN, whole hole": 538.14, "r²SCAN, half a hole": 538.19, "LAK, whole hole": 538.1}}, "change_from_the_perfect_film_eV": {"edge": {"r²SCAN, whole hole": -0.1, "r²SCAN, half a hole": -0.38, "LAK, whole hole": -0.15}, "mean energy": {"r²SCAN, whole hole": -0.12, "r²SCAN, half a hole": -0.19, "LAK, whole hole": -0.12}}, "run_times": ["r²SCAN ground state, with core levels and field gradients, in VASP, 2 runs (161 to 162 atoms): 518 to 756 s each on 16 vCPUs (AMD EPYC).", "r²SCAN single point with a core hole, and its absorption at that density, in VASP, 2 runs (161 to 162 atoms): 1,830 to 2,760 s each on 16 vCPUs (AMD EPYC, Intel Xeon).", "r²SCAN single point with half a core hole, and its absorption at that density, in VASP, 2 runs (161 to 162 atoms): 2,358 to 2,670 s each on 16 vCPUs (AMD EPYC).", "LAK single point with a core hole, and its absorption at that density, in VASP, 2 runs (161 to 162 atoms): 1,630 to 1,722 s each on 16 vCPUs (Intel Xeon).", "LAK ground state, with core levels and field gradients, in VASP, 2 runs (161 to 162 atoms): 500 to 702 s each on 16 vCPUs (AMD EPYC)."]}